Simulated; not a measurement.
{"formula": "MgNb2O6", "space_group": "Pbcn", "property": "relaxed structure and ground state", "method": {"name": "PBE0", "program": "dft", "in_general": "The crystal is relaxed with density functional theory in a plane-wave PAW code, using PBE0, a hybrid functional with a quarter of exact exchange, with spin. DFT starts from a learned potential's guess (PET-MAD or PET-OMat) where that lies near the starting structure, and from the starting structure too where the guess goes far. A few collinear magnetic orders are tried wherever a moment survives, and the relaxation keeps the starting symmetry unless such an order lowers it. All this is at 0 K, for perfectly ordered crystals, without zero-point energy, spin–orbit coupling, a Hubbard U or long-range dispersion forces. Here r²SCAN relaxes each crystal first and searches its magnetic orders. PBE0 then relaxes it again on a coarser k-mesh, and its energy is corrected to the usual mesh by the change that r²SCAN shows between the two. In HSE06, where we tested it, that leaves an error of about 2 meV per atom in an insulator, and up to 20 in a metal. Where both functionals give a crystal no moments and a gap of over 0.15 eV, and r²SCAN shows that the coarser mesh displaces its structure, that is corrected in the same way."}, "structure": {"cell": {"a": 14.198, "b": 5.708, "c": 5.018}, "sites": [["Mg", "4c", 0, 0.1663, 0.25], ["Nb", "8d", 0.16, 0.3172, 0.7455], ["O", "8d", 0.0796, 0.1174, 0.5917], ["O", "8d", 0.0967, 0.3953, 0.0684], ["O", "8d", 0.2443, 0.3739, 0.4175]], "relaxed_in": "PBE0", "starting_structure": "a measured one from the Crystallography Open Database", "before_relaxation": {"space_group": "Pbcn", "cell": {"a": 14.188, "b": 5.7, "c": 5.033}, "sites": [["Mg", "4c", 0, 0.1688, 0.25], ["Nb", "8d", 0.1599, 0.3181, 0.7462], ["O", "8d", 0.0796, 0.1163, 0.5923], ["O", "8d", 0.0955, 0.3944, 0.0679], ["O", "8d", 0.244, 0.3778, 0.4167]]}}, "values": {"volume_Å3_per_atom": 11.3, "density_g_per_cm3": 5.0, "formation_energy_eV_per_atom": -2.855, "band_gap_eV": 6.07, "least_direct_gap_eV": 6.07, "magnetic_order": "none"}, "measured": ["Measured at an unlisted temperature: a = 14.188 Å, b = 5.700 Å and c = 5.033 Å (Pagola et al., Journal of Solid State Chemistry, 1997; COD 9012222). The relaxed volume is 0.1% smaller. In the measured cell, the relaxed fractional coordinates put every atom within 0.03 Å of its measured place."], "notes_on_the_results": {"notes": ["Relaxed MgNb₂O₆: space group Pbcn, 36 atoms in the primitive cell, 11.30 Å³ per atom, 5.00 g/cm³", "Neighbours: Mg has 6 O (2 at 2.07, 2 at 2.10 and 2 at 2.13 Å) [MgO₆ octahedron, angles 81 to 103°]. Nb has 6 O at 1.79 to 2.30 Å [NbO₆ octahedron, uneven bonds, angles 75 to 106°]. O1 has 1 Nb at 1.79 Å and 2 Mg at 2.07 and 2.13 Å. O2 has 2 Nb at 1.91 and 2.07 Å and 1 Mg at 2.10 Å. O3 has 3 Nb (1 at 1.94, 1 at 2.06 and 1 at 2.30 Å). The shortest Mg–Mg distance is 3.15 Å, Nb–Nb 3.26 Å and Mg–Nb 3.48 Å.", "Formation energy: −2.855 eV per atom, from hcp Mg (space group P6_3/mmc), bcc Nb (space group Im-3m) and O₂ molecules.", "Magnetism: no moments.", "r²SCAN had relaxed the crystal to 11.35 Å³ per atom.", "Band gap (PBE0): 6.07 eV, direct, at Γ. On this structure r²SCAN's gap is 4.21 eV, and direct."]}, "run_times": {"this_calculation": ["The learned potential PET-MAD, first guess at the structure, which DFT may not use (36 atoms): 94 s on 4 vCPUs (AMD EPYC).", "r²SCAN single point, 2 runs (36 atoms): 11 s (8 k-points) and 27 s (24 k-points, spin-polarised) on 4 vCPUs (AMD EPYC).", "r²SCAN single point, 2 runs (36 atoms, 100 k-points): 11 to 16 s each on 16 vCPUs.", "r²SCAN relaxation (36 atoms, 24 k-points, 6 steps): 10 s on 16 vCPUs (AMD EPYC).", "PBE0 relaxation (36 atoms, 8 k-points, 6 steps): 47 s on 16 vCPUs (AMD EPYC).", "r²SCAN single point with band energies (36 atoms, 24 k-points, bands at 47 k-points): 13 s on 16 vCPUs (AMD EPYC).", "r²SCAN single point with band energies (36 atoms, 24 k-points, bands at 4 k-points): 11 s on 4 vCPUs (AMD EPYC).", "PBE0 single point with band energies (36 atoms, 18 k-points, bands at 1 k-point): 38 s on 16 vCPUs (AMD EPYC).", "Together these used 46 vCPU-minutes."]}}